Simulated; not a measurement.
{"formula": "Ca4Ti4O11", "space_group": "Pm", "property": "magnetic ordering temperature, exchange couplings and magnons", "method": {"name": "r²SCAN linear response, with a classical Monte Carlo", "program": "The DFT code and UppASD 6.0.2", "known_error": "On insulators it came within a fifth of the measured ordering temperature for 10 of 16 in our first test, but within a quarter for only 3 of 11 in a second, where it gave 0.5 to 5 times the measured one."}, "notes": ["These values belong to the calculated collinear order, which may well not be the real one, and another order would have others.", "The spins are turned slightly, with all the electrons free to relax, and the energy is mapped on E = −Σ J e·e over pairs of unit vectors, so a positive J favours parallel spins.", "The response is on a k-mesh of 75 points, with 392 empty bands and a smearing of 0.05 eV.", "The response leaves out the U with which the crystal was relaxed.", "The model leaves out anisotropy, which can hold a collinear order against a small gain.", "The Curie–Weiss temperature is much rougher than an ordering temperature, and can have the wrong sign where couplings compete.", "A coupling's neighbours are the number of such pairs that an atom of its first site has, on average.", "With the same couplings, quantum spins S would have mean-field and Curie–Weiss temperatures (S + 1)/S times as large as these classical ones.", "An element's sites are numbered as they come in the structure.", "The remaining notes are on the crystal's structure and ground state.", "r²SCAN+U can choose the wrong magnetic order, or give one to a crystal that really has none."], "caution": "Some of these results are doubtful; see the notes after them.", "structure": {"cell": {"a": 5.385, "b": 7.642, "c": 5.487, "beta": 89.99}, "sites": [["Ca", "1a", 0, 0, 0], ["Ca", "1a", 0.4689, 0, 0.5007], ["Ca", "1b", 0.4921, 0.5, 0.4305], ["Ca", "1b", 0.9818, 0.5, 0.9171], ["Ti", "2c", 0.4949, 0.2442, 0.9673], ["Ti", "2c", 0.9814, 0.2514, 0.4686], ["O", "1a", 0.566, 0, 0.9176], ["O", "1a", 0.9024, 0, 0.4242], ["O", "1b", 0.0658, 0.5, 0.48], ["O", "2c", 0.1887, 0.2098, 0.7407], ["O", "2c", 0.2721, 0.2178, 0.2378], ["O", "2c", 0.6953, 0.2949, 0.6672], ["O", "2c", 0.7653, 0.3033, 0.1663]], "relaxed_in": "r²SCAN+U (U = 1.4 eV on Ti)", "starting_structure": "a calculated one from the Open Quantum Materials Database"}, "values": {"neel_temperature_K": null, "mean_field_temperature_K": null, "curie_weiss_temperature_K": -56, "model_keeps_the_order": false, "magnon_bandwidth_meV": null, "mean_spins_with_what_they_induce_μB": {"Ti1": 0.19}, "chief_couplings": [{"pair": "Ti1–Ti1", "distance_Å": 3.73, "neighbours": 1, "spins": "parallel", "J_meV": 10.0}, {"pair": "Ti1–Ti1", "distance_Å": 3.91, "neighbours": 1, "spins": "opposed", "J_meV": -25.6}, {"pair": "Ti1–Ti1", "distance_Å": 5.39, "neighbours": 2, "spins": "opposed", "J_meV": 0.21}, {"pair": "Ti1–Ti1", "distance_Å": 7.64, "neighbours": 2, "spins": "opposed", "J_meV": -1.2}, {"pair": "Ti1–Ti1", "distance_Å": 7.69, "neighbours": 2, "spins": "parallel", "J_meV": 0.48}, {"pair": "Ti1–Ti1", "distance_Å": 7.69, "neighbours": 2, "spins": "parallel", "J_meV": 0.26}]}, "ground_state": {"method": "r²SCAN+U", "program": "dft", "energy_above_hull_meV_per_atom": 76, "magnetic_order": "antiferromagnetic"}, "notes_on_the_results": {"notes": ["In this calculation it is an insulator. That is judged on a k-mesh, between whose points so narrow a gap may close.", "All of one atom's couplings add up to: Ti1 +39.4 meV. In such a sum each counts as positive where it favours this order. The model fades them out between 7 and 14 Å, and each sum is of the faded ones, though the chief couplings are given whole. In the model, parallel spins lie 27 meV per spin above this order, with the structure held.", "Cooled in UppASD, the model ends in another collinear order, 0.47 meV per spin below this order. That gain is 2.3% of the cooled state's energy. In that state the Ti1–Ti1 pairs at 5.39 Å that are opposed in this order have a mean cosine of +1.00, and the Ti1–Ti1 pairs at 6.74 Å that are parallel in this order have a mean cosine of −1.00.", "In a classical Monte Carlo (UppASD) the cooled state orders at 55 K, against 156 K in mean field. Since that state isn't the collinear order that was calculated, neither of its temperatures is given as a value.", "The remaining notes are on the crystal's structure and ground state.", "Against the structure on which the magnetic orders were first compared, the lowest one's relaxation shifts atoms by up to 0.05 Å.", "Where a spin is spread over several atoms, as here, the gap in r²SCAN+U was mostly from a tenth to nearly all of HSE06's in our tests."]}, "run_times": {"this_property": ["r²SCAN single point (38 atoms, 32 k-points, spin-polarised, light settings): 32 s on 16 vCPUs (AMD EPYC).", "r²SCAN single point with exchange couplings (38 atoms, 75 k-points, spin-polarised): 15 min on 32 vCPUs (AMD EPYC).", "UppASD, classical Heisenberg Monte Carlo temperature scan with the model's ground state (4 spins and 212 couplings per cell, supercells of some thousands of spins): 43 s on 16 vCPUs (AMD EPYC).", "Together these used 8.4 vCPU-hours."]}}